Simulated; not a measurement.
{"formula": "As2Te3", "space_group": "C2/m", "property": "a dopant's or impurity's charge states, levels and formation energy", "of": {"defect": "interstitial K"}, "series": ["Guests between the atoms in As2Te3 (C2/m)", "K between the atoms in different crystals"], "results": {"r²SCAN+rVV10": {"method": {"name": "r²SCAN+rVV10 supercell at one k-point, searched from several starting structures in PBEsol, corrected for its size, and set against HSE06's band edges", "program": "VASP 6.6.1 for the supercells and the alignment of the band edges, and our DFT code for the host's permittivities, gap in HSE06 and competing phases, with our own scripts for the search, the relaxations and the size correction", "known_error": "As it's run here, against 10 measured levels of interstitials (all in Si or Ge), this method was 0.08 eV off on average, or 7% of the gap (18% at worst), where guessing mid-gap is 27% off. Any that it didn't find in the gap (2) count as at its edge. That passed our mark. For impurities of all sorts it missed our pass mark in Ge, since it lacked over a fifth of the levels and it often mistook the change from one guest to another: 29 levels were 24% of the gap off on average, and mostly too high. The tests of the method as it's run here weren't blind: the calculation, and our rules for which values count, were refined after results on those cases had been seen, though nothing was fitted to them. Formation energies were checked only for 8 interstitial 3d metals in Si, and were 0.43 eV (16%) from measured ones on average, and mostly too low.", "formation_energies": "They are VASP's, and aren't shifted to our DFT code's, since no repeat in that code gave one. Only one of the host's elements is set by our DFT code's formation energy of the host. VASP's PAW files here are lighter, and on 247 binary compounds such files' formation energies differed from our DFT code's by 2% on average, but by up to 0.6 eV an ion in oxides."}, "values": {"stable_charges": null, "transition_levels": null, "formation_energy_with_fermi_level_at_valence_band_top_eV": null, "formation_energy_with_fermi_level_in_mid_gap_eV": null}}, "HSE06": {"method": {"name": "HSE06 supercell at one k-point, with the atoms relaxed from where r²SCAN+rVV10 left them after a search in PBEsol, and corrected for its size", "program": "Our DFT code, after the semilocal runs in VASP 6.6.1, with our own scripts for the search, the relaxations and the size correction", "known_error": "As it's run here, against 9 measured levels of interstitials (all in Si or Ge), this method was 0.13 eV off on average, or 12% of the gap (28% at worst), where guessing mid-gap is 26% off. Any that it didn't find in the gap (2) count as at its edge. That missed our pass mark, since it lacked over a fifth of the levels. It gave no value for 1 more. For impurities of all sorts it missed our pass mark in Ge, since it lacked over a fifth of the levels and it often mistook the change from one guest to another: 30 levels were 24% of the gap off on average, and mostly too high. The tests of the method as it's run here weren't blind: the calculation, and our rules for which values count, were refined after results on those cases had been seen, though nothing was fitted to them."}, "values": {"stable_charges": null, "transition_levels": null}}, "DD-RSH-CAM": {"method": {"name": "DD-RSH-CAM supercell at one k-point, with the atoms relaxed from where r²SCAN+rVV10 left them after a search in PBEsol, and corrected for its size", "program": "Our DFT code, after the semilocal runs in VASP 6.6.1, with our own scripts for the search, the relaxations and the size correction", "known_error": "As it's run here, against 9 measured levels of interstitials (all in Si or Ge), this method was 0.23 eV off on average, or 20% of the gap (54% at worst), and mostly too high, where guessing mid-gap is 26% off. Any that it didn't find in the gap (2) count as at its edge. That missed our pass mark, since it lacked over a fifth of the levels. It gave no value for 1 more. For impurities of all sorts it missed our pass mark in Ge, since it lacked over a fifth of the levels and it often mistook the change from one guest to another: 30 levels were 23% of the gap off on average, and mostly too high. The tests of the method as it's run here weren't blind: the calculation, and our rules for which values count, were refined after results on those cases had been seen, though nothing was fitted to them."}, "values": {"stable_charges": null, "transition_levels": null}}}, "explaining_quantities": {"about": "These are for the first supercell, and the charges that came out stable, except those whose energy is only an estimate. Each functional relaxes from the last one's structure, and stops once it's predicted to gain under 8 meV more (16 in r²SCAN, after its first step), so distances may be a few hundredths of an Å off its own minimum, or still the last one's. One k-point can split bonds that should be equal, by as much as 6% for a soft centre in a narrow gap, and so a splitting of that size doesn't show a real distortion. A guest's move off its site may be false too. Orbitals are Kohn–Sham ones at the supercell's one k-point, which misses the band edges, and count from that functional's own valence-band top with no correction for the cell's charge, so they aren't transition levels. The nearest atoms needn't all be bonded.", "host_band_edges_on_r²SCAN+rVV10's_structure_with_the_mean_potentials_aligned": {"r²SCAN+rVV10": {"valence_band_top_eV": 0.0, "conduction_band_bottom_eV": 0.52}, "HSE06": {"valence_band_top_eV": -0.15, "conduction_band_bottom_eV": 0.61}}, "r²SCAN+rVV10": {"moments_and_shares": "within VASP's atomic spheres", "by_charge": {"+1": {"is_settled": false, "nearest_atoms_Å": {"As": [3.46, 3.53], "Te": [3.13, 3.13, 3.14, 3.2, 3.21]}, "largest_move_of_a_host_atom_Å": 0.73, "the_cell's_moment_μB": 0, "highest_filled_orbital": {"eV": -0.15, "percent_on_the_guest": 0}, "lowest_empty_orbital": {"eV": 0.62, "percent_on_the_guest": 0}}}}, "HSE06": {"moments_and_shares": "Hirshfeld's and Voronoi's, in our DFT code", "by_charge": {"+1": {"is_settled": false, "nearest_atoms_Å": {"As": [3.48, 3.54], "Te": [3.14, 3.14, 3.16, 3.24, 3.24]}, "largest_move_of_a_host_atom_Å": 0.72, "the_cell's_moment_μB": 0, "highest_filled_orbital": {"eV": -0.18, "percent_on_the_guest": 1}, "lowest_empty_orbital": {"eV": 0.87, "percent_on_the_guest": 1}}}}, "DD-RSH-CAM": {"moments_and_shares": "Hirshfeld's and Voronoi's, in our DFT code", "by_charge": {"+1": {"is_settled": false, "nearest_atoms_Å": {"As": [3.49, 3.52], "Te": [3.14, 3.15, 3.16, 3.24, 3.24]}, "largest_move_of_a_host_atom_Å": 0.73, "the_cell's_moment_μB": 0, "highest_filled_orbital": {"eV": -0.17, "percent_on_the_guest": 1}, "lowest_empty_orbital": {"eV": 0.75, "percent_on_the_guest": 1}}}}}, "structure": {"host": {"relaxed_in": "r²SCAN+rVV10", "relaxed_by": "our DFT code", "cell": {"a": 14.613, "b": 4.022, "c": 9.989, "beta": 94.73}, "sites": [["As", "4i", 0.1175, 0, 0.4386], ["As", "4i", 0.2951, 0, 0.8586], ["Te", "4i", 0.1283, 0, 0.9679], ["Te", "4i", 0.2785, 0, 0.3361], ["Te", "4i", 0.4653, 0, 0.7121]], "starting_structure": "a measured one from the Crystallography Open Database"}, "defect_in_r²SCAN+rVV10": {"supercell_vectors_Å": [[-0.856, 0.0, 9.952], [7.307, -10.054, 0.024], [7.307, 10.054, 0.024]], "the_16_nearest_atoms_from_the_guest_by_charge_Å": {"+1, not settled": [["As", 0.27, 0.0, 2.91], ["Te", -0.11, 0.01, -3.13], ["Te", -2.29, -2.13, 0.11], ["Te", -2.3, 2.14, 0.11], ["Te", 2.35, 2.06, -0.72], ["Te", 2.35, -2.06, -0.72], ["As", 3.35, 0.0, 0.84], ["As", -2.77, 0.0, -2.18], ["Te", -2.3, 0.0, 3.02], ["As", 0.06, -3.9, 2.45], ["As", 0.06, 3.9, 2.45], ["Te", 1.05, -2.14, 4.29], ["Te", 1.05, 2.14, 4.29], ["Te", -0.11, -3.95, -3.01], ["Te", -0.11, 3.96, -3.01], ["As", 3.12, 4.05, 0.81]]}}}, "notes": {"on all the methods": ["Charges from +1 to −1 were calculated, in a supercell of 50 atoms whose images lie 10.0 Å apart. There, at one mean-value k-point, away from Γ, VASP relaxed 23 defect structures with PBEsol, and then, with r²SCAN+rVV10, the best at each charge that the defect held. A relaxation stops, often at its first step in the second functional, once it is predicted to gain under 4 meV more in the first or 8 meV in the second (16 after its first step), and that gain is counted. One that runs out of steps may have up to 50 meV left. The size correction (after Kumagai and Oba) uses a static permittivity of 21 to 140 by axis.", "At a charge of +1, 0 and −1 at least one starting structure didn't settle, or moved atoms too far out for this cell, and is left out.", "Only its likeliest places were calculated, so a lower one may have been missed.", "A guest that takes a host atom's site, and leaves that atom between the others, can count as this defect too, but the search often misses such forms. The values aren't compared with those of the two as separate defects, which may cost less.", "Only the nearest neighbours are listed, so longer bonds may be left out.", "Every value leaves out spin–orbit coupling, which in r²SCAN+rVV10 narrows the host's gap by 0.14 eV (26%).", "The host was relaxed with its symmetry kept. On a coarser k-mesh that both codes took, VASP's gap with the supercell's PAW files differs from our DFT code's in HSE06 by −0.042 eV (−5.5%), and in DD-RSH-CAM by −0.019 eV (−3.1%). The conduction-band bottom is set by our DFT code's gap, so depths below it from VASP's cells would change by as much against VASP's own.", "DD-RSH-CAM's share of exact exchange comes from the electronic permittivity in r²SCAN, and wasn't made self-consistent. Fitted to the screening in the random-phase approximation on r²SCAN's bands, its inverse range is 1.20 Å⁻¹.", "The search can miss a lower structure. In the quickest 59 settled defects of a random sample, twelve further random starting structures at each charge that they held lowered the least energy at some Fermi level by over 0.1 eV in 8, in r²SCAN's first supercell, and by up to 1.3 eV (26% of that gap). This record's search had no such random structures.", "These energies are the first supercell's alone, at one k-point. ", "To scale any error here, 0.1 eV is 13% of this crystal's gap in HSE06. The tests and other runs of ours that the methods' notes cite mostly used earlier builds of the programs."], "on r²SCAN+rVV10": ["The band edges are HSE06's, by our DFT code, 0.8 eV apart, with the top placed by VASP. Aligned by the mean electrostatic potential, HSE06's valence-band top lies 0.15 eV below r²SCAN+rVV10's, and its conduction-band bottom 0.09 eV above r²SCAN+rVV10's, whose gap is 0.52 eV with the supercell's settings. Unless it is said below, a deep level stays put while those edges move, so its depth changes by that edge's shift.", "The defect's levels aren't settled, since at a charge of 0 and −1 a rearrangement reached the far half of the cell. Started from the same rearrangement, the perfect supercell gains nothing that matters in PBEsol, so the rearrangement is the defect's own, and reaches too far for this cell.", "The study goes on without counting those runs of the defect, so none of the numbers below is settled. That leaves no calculated state at a charge of 0 and −1, though one there may be stable. It may lie far lower, so any formation energy below may be far too high, and any charge beyond those that were calculated is a guess. As the Fermi level rises through the gap, the defect's charge goes from +1 to 0. (+1/0) isn't settled: at a charge of 0, a state that holds its electron may be missing. It isn't known whether the defect can turn negative.", "Formation energy, not settled: 1.69 eV with the Fermi level in mid-gap (1.30 eV at the valence-band top and 2.06 eV or less at the conduction-band bottom), under the conditions of growth that favour the defect most, with a chemical potential, counted from the element at 0 K, of −2.15 eV for K, in equilibrium with elemental As and solid K₂Te₅ (structure by analogy).", "These further numbers aren't settled. A state at a charge of −1 isn't counted, since a rearrangement reached the far half of the cell. If it is counted, then by r²SCAN+rVV10's own states, at +1 and −1, (+1/−1) lies 0.35 eV above the valence-band top. The formation energy in mid-gap is then 1.63 eV, under the conditions of growth that favour the defect most. With a calculated band mass of 0.18 free-electron masses, a hydrogen-like model would bind the electron at a charge of 0 by under 0.01 eV.", "The chemical potentials rest on energies at 0 K in r²SCAN+rVV10, by our DFT code, of the elements, the host and any competing phases, each relaxed within its symmetry and searched for lower magnetic states in small cells. Those phases were picked from lists of known and predicted crystals by earlier calculations and learned potentials' estimates, so one may have been missed. Unmeasured cells that seem to be only the host with a little of the guest weren't counted.", "The potentials depend on a compound of which our lists have no measured structure. If it isn't really so stable, the defect would usually cost less."], "on HSE06": ["The defect's levels aren't settled, since at a charge of 0 and −1 a rearrangement reached the far half of the cell. Started from the same rearrangement, the perfect supercell gains nothing that matters in PBEsol, so the rearrangement is the defect's own, and reaches too far for this cell. The study goes on without counting those runs of the defect, so none of the numbers below is settled. That leaves no calculated state at a charge of 0 and −1, though one there may be stable. It may lie far lower, so any formation energy below may be far too high, and any charge beyond those that were calculated is a guess.", "Our DFT code then relaxed the perfect cell and two of the defect's structures in HSE06, on the same lattice but without dispersion forces. The perfect cell's atoms moved by up to 0.03 Å, which gained 0.08 eV, and the defect's structures were given the same moves beforehand. The valence-band top and the gap of 0.73 eV are HSE06's by our DFT code for the crystal's own cell, whose atoms were relaxed likewise, but on a k-mesh and with its symmetry kept. That narrowed the gap by 0.03 eV.", "At each structure's end our DFT code searched for a lower electronic state, with the net spin free. The atoms were held in that search, so it can miss a state that is lower only once they have moved. For the states that count it found none more than 0.03 eV lower.", "As the Fermi level rises through the gap, the defect's charge goes from +1 to 0. (+1/0) isn't settled: at a charge of 0, a state that holds its electron may be missing. It isn't known whether the defect can turn negative.", "Counting from the valence-band top, the study from r²SCAN+rVV10's energies, in HSE06's gap of 0.76 eV on r²SCAN's structure, has (+1/0) not settled.", "The defect's own relaxation in HSE06 gained 0.03 eV at +1.", "These further numbers aren't settled. A state at a charge of −1 isn't counted, since a rearrangement reached the far half of the cell before the hybrid's own relaxation. If it is counted, then by HSE06's own states, at +1 and −1, (+1/−1) lies 0.35 eV below the conduction-band bottom."], "on DD-RSH-CAM": ["The defect's levels aren't settled, since at a charge of 0 and −1 a rearrangement reached the far half of the cell. Started from the same rearrangement, the perfect supercell gains nothing that matters in PBEsol, so the rearrangement is the defect's own, and reaches too far for this cell. The study goes on without counting those runs of the defect, so none of the numbers below is settled. That leaves no calculated state at a charge of 0 and −1, though one there may be stable. It may lie far lower, so any formation energy below may be far too high, and any charge beyond those that were calculated is a guess.", "Our DFT code then relaxed the perfect cell and two of the defect's structures in DD-RSH-CAM, on the same lattice but without dispersion forces. The perfect cell's atoms moved by up to 0.02 Å, which gained 0.01 eV, and the defect's structures were given the same moves beforehand. The valence-band top and the gap of 0.60 eV are DD-RSH-CAM's by our DFT code for the crystal's own cell, whose atoms were relaxed likewise, but on a k-mesh and with its symmetry kept. That hardly changed the gap. DD-RSH-CAM's share of exact exchange falls from 100% at short range to 3% at long range, which is the inverse of the crystal's electronic permittivity, and is half way between at 0.4 Å.", "At each structure's end our DFT code searched for a lower electronic state, with the net spin free. The atoms were held in that search, so it can miss a state that is lower only once they have moved. For the states that count it found none more than 0.03 eV lower.", "As the Fermi level rises through the gap, the defect's charge goes from +1 to 0. (+1/0) isn't settled: at a charge of 0, a state that holds its electron may be missing. It isn't known whether the defect can turn negative.", "Counting from the valence-band top, the study from r²SCAN+rVV10's energies, in HSE06's gap of 0.8 eV, has (+1/0) not settled.", "The defect's own relaxation in DD-RSH-CAM gained 0.02 eV at +1.", "These further numbers aren't settled. A state at a charge of −1 isn't counted, since a rearrangement reached the far half of the cell before the hybrid's own relaxation. If it is counted, then by DD-RSH-CAM's own states, at +1 and −1, (+1/−1) lies 0.30 eV below the conduction-band bottom."]}, "run_times": ["HSE06 single point, with a search for lower states, in our DFT code (50 atoms): 183 s on 8 vCPUs (AMD EPYC).", "HSE06 relaxation, with a search for lower states, in our DFT code, 3 runs (50 to 51 atoms): 180 to 780 s each on 8 vCPUs (AMD EPYC, Intel Xeon).", "HSE06 band edges of the host in our DFT code (10 atoms): 23 s on 16 vCPUs (AMD EPYC).", "HSE06 relaxation of the host's own cell in our DFT code (10 atoms): 131 s on 8 vCPUs (Intel Xeon).", "HSE06 band edges of the host in our DFT code (10 atoms): 117 s on 8 vCPUs (Intel Xeon).", "DD-RSH-CAM single point, with a search for lower states, in our DFT code (50 atoms): 211 s on 8 vCPUs (AMD EPYC).", "DD-RSH-CAM relaxation, with a search for lower states, in our DFT code, 3 runs (50 to 51 atoms): 169 to 653 s each on 8 vCPUs (AMD EPYC, Intel Xeon).", "DD-RSH-CAM band edges of the host in our DFT code (10 atoms): 25 s on 16 vCPUs (AMD EPYC).", "DD-RSH-CAM relaxation of the host's own cell in our DFT code (10 atoms): 118 s on 8 vCPUs (Intel Xeon).", "DD-RSH-CAM band edges of the host in our DFT code (10 atoms): 53 s on 8 vCPUs (AMD EPYC)."]}